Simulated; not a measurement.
{"formula": "ScPdPt", "space_group": "Cmcm", "property": "Bader charges", "method": {"name": "r²SCAN, with Bader's analysis of the density", "program": "our DFT code", "known_error": "In our tests on over 100 crystals, our DFT code's and VASP's mean charges of an element differed by 0.01 e in the median, and by about 0.3 e at most, in perchlorates, where our DFT code's match a calculation with all the electrons."}, "notes": ["A Bader charge is not an oxidation state: in a salt it's usually smaller, and in an alloy it also counts how the atoms share the space.", "Our own script averages the atoms' charges, and gives any maximum of the density on a bond between two like atoms of a non-metal or metalloid to those atoms.", "Electrons between the atoms, as in an electride, count as an atom's unless the density has a maximum there.", "The values leave out spin–orbit coupling."], "values": {"mean_charges_e": {"Sc": 1.71, "Pd": -0.45, "Pt": -1.26}, "mean_basin_volumes_Å3": {"Sc": 10.1, "Pd": 18.1, "Pt": 22.9}}, "structure": {"cell": {"a": 4.407, "b": 8.549, "c": 5.425}, "sites": [["Sc", "4c", 0, 0.3042, 0.25], ["Pd", "4a", 0, 0, 0], ["Pt", "4c", 0, 0.6168, 0.25]], "relaxed_in": "r²SCAN", "starting_structure": "a calculated one from the Alexandria database"}, "ground_state": {"method": "r²SCAN", "program": "our DFT code", "energy_above_hull_meV_per_atom": 39, "magnetic_order": "none"}, "notes_on_the_results": {"notes": ["The remaining notes are on the crystal's structure and ground state.", "The crystal's relaxation began in space group Pnma with 12 atoms in the primitive cell, and ended within 0.03 Å of the higher symmetry of space group Cmcm."]}, "run_times": {"this_property": ["Our DFT code, r²SCAN single point with Bader charges (6 atoms, 1,089 k-points): 34 s on 4 vCPUs (Intel Xeon)."]}}